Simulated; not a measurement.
{"formula": "Ge", "space_group": "I4/mmm", "property": "electric field gradients and quadrupole couplings", "method": {"name": "r²SCAN", "program": "dft", "known_error": "In our tests on 74 crystals, 83 quadrupole couplings of various elements lay typically 10% from the measured ones, and within 25% four times in five, though small ones can be far off."}, "notes": ["The gradients are for atoms at rest. Vzz is the tensor's principal value of largest size. A coupling is the size of eQVzz/h, for the isotope's tabulated quadrupole moment Q (Stone, IAEA, INDC(NDS)-0833, 2021)."], "caution": "The crystal's structure or ground state is in some doubt; see the notes after the results.", "values": {"sites": {"Ge": {"Vzz_1e21_V_per_m2": 2.71, "asymmetry": 0.02, "Vzz_axis": "at right angles to c", "isotope": "73Ge", "quadrupole_coupling_size_MHz": 12.8, "highest_NQR_line_MHz": 2.14}}}, "structure": {"cell": {"a": 6.947, "c": 4.01}, "sites": [["Ge", "8h", 0.1787, 0.1787, 0]], "relaxed_in": "r²SCAN", "starting_structure": "a calculated one from the Alexandria database"}, "ground_state": {"method": "r²SCAN", "program": "dft", "energy_above_hull_meV_per_atom": 102, "magnetic_order": "none"}, "notes_on_the_results": {"notes": ["Among the atoms of Ge, Vzz lies along 2 different directions.", "By Löwdin's projections, Ge's p orbital along the axis of Vzz holds 0.88 electrons, and the two across it 0.89 each on average. These counts move charge from anions to cations, so they compare only between sites with like neighbours, and to about 0.03 electron. In our tests an imbalance of under 0.2 electron followed the gradient poorly.", "The remaining notes are on the crystal's structure and ground state.", "Another structure of this formula, a measured one (COD 9011999) in space group Fd-3m, lies 100 meV per atom below the crystal.", "The ground state's bands, in r²SCAN, touch or overlap only slightly, and that functional can close a real gap."]}, "run_times": {"this_property": ["r²SCAN single point with electric field gradients (4 atoms, 10,368 k-points): 14 s on 16 vCPUs (Intel Xeon).", "r²SCAN single point with electric field gradients (4 atoms, 4,000 k-points): 23 s on 4 vCPUs (Intel Xeon).", "r²SCAN single point (4 atoms, 2,592 k-points): 23 s on 4 vCPUs (Intel Xeon).", "Together these used 6.8 vCPU-minutes."]}}